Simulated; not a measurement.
{"series": "the reactions of one O vacancy (at O227, a vacancy of O) in a stack of amorphous SiO₂ on amorphous InGaZnO₄ (model 2), by the reagent", "what_changes": "the reagent", "about": "These values are gathered from the members' own records, and the series may have further members that aren't given here. A pair of members is compared in the methods that have both. The methods disagree on it if two put it in opposite orders, each by more than any stated margin, and it's otherwise too close to tell if one is within that margin. Signs are counted likewise. A percentage is null where the mean size is within the margin. Agreement between methods doesn't show that they're right.", "quantities": [{"quantity": "the barrier from the start, in eV", "methods_and_checks": ["Plane-wave PAW DFT, with waves that fade out about a cutoff of 510 eV and end at 561, the one k-point (¼, ¼, ¼) and 0.01 eV of Gaussian smearing. A learned potential proposed each route, and r²SCAN and HSE06 each relaxed its ends and its elastic band, unless a member's note says otherwise. The other hybrids are single points on HSE06's path, and the other functionals on r²SCAN's. Each member has its own lowest route, so the partner atoms can differ, as well as what the series changes. A route has a start and an end. Each is this route's own local minimum, with the reactants or the products side by side, and their lowest form can lie well under it. Against 10 measured activation energies of H₂'s reaction with dangling bonds and of the H's loss, with zero-point terms, HSE06 was 0.35 eV off on average (16% of their size). That missed our marks, but beat predicting no change between like cases. The others' mean misses were: HISS 0.36 eV (17%), r²SCAN 0.39 eV (18%). At the Si and Ge of a channel, its barriers counted from H₂ in the gas were on average 0.33 eV too low (21%), and its energies to free an H atom 0.48 eV too high (18%). Some of the measured barriers count from H₂ dissolved in the oxide, which could move that first error by 0.1 eV (6%) either way. Those are all in Si, SiGe, SiC or SiO₂, and no other material's, passivant's or step's energy was checked."], "members": [{"member": "H that leaves", "note": "The step is H in the O vacancy → the vacancy + H on a nearby anion, in a cell of charge +1. In r²SCAN another route's end, with the products placed otherwise, lies 0.20 eV under this one's, so the barrier from there is that much higher. The two paths differ in whether Zn45–O63 changes, so some of the functionals' spread may come from that.", "HSE06": 0.98, "HISS": 1.15, "r²SCAN": 1.11}, {"member": "a proton that strips its H", "note": "The step is H in the O vacancy + H on a nearby anion → the vacancy + H₂, in a cell of charge +2. In r²SCAN another route's start, with the reactants placed otherwise, lies 0.10 eV under this one's, so the barrier from there is that much higher.", "HSE06": 0.37, "HISS": 0.43, "r²SCAN": 0.26}], "agreement": {"margin": 0.05, "all methods": {"on_each_member's_sign": {"agree": 2, "disagree": 0}, "on_each_pair's_order": {"agree": 1, "disagree": 0}}, "HISS against HSE06": {"on_each_member's_sign": {"agree": 2, "disagree": 0}, "on_each_pair's_order": {"agree": 1, "disagree": 0}, "mean_difference": 0.115, "mean_absolute_difference_as_percent_of_the_mean_size": 17.0, "mean_absolute_difference_in_changes_between_members_as_percent_of_their_mean_size": 18.0}, "r²SCAN against HSE06": {"on_each_member's_sign": {"agree": 2, "disagree": 0}, "on_each_pair's_order": {"agree": 1, "disagree": 0}, "mean_difference": 0.01, "mean_absolute_difference_as_percent_of_the_mean_size": 17.8, "mean_absolute_difference_in_changes_between_members_as_percent_of_their_mean_size": 39.3}}}, {"quantity": "the reverse barrier, in eV", "methods_and_checks": [{"for": ["H that leaves", "a proton that strips its H"], "about": "Plane-wave PAW DFT, with waves that fade out about a cutoff of 510 eV and end at 561, the one k-point (¼, ¼, ¼) and 0.01 eV of Gaussian smearing. A learned potential proposed each route, and r²SCAN and HSE06 each relaxed its ends and its elastic band, unless a member's note says otherwise. The other hybrids are single points on HSE06's path, and the other functionals on r²SCAN's. Each member has its own lowest route, so the partner atoms can differ, as well as what the series changes. A route has a start and an end. Each is this route's own local minimum, with the reactants or the products side by side, and their lowest form can lie well under it. Against 10 measured activation energies of H₂'s reaction with dangling bonds and of the H's loss, with zero-point terms, HSE06 was 0.35 eV off on average (16% of their size). That missed our marks, but beat predicting no change between like cases. The others' mean misses were: HISS 0.36 eV (17%), r²SCAN 0.39 eV (18%). At the Si and Ge of a channel, its barriers counted from H₂ in the gas were on average 0.33 eV too low (21%), and its energies to free an H atom 0.48 eV too high (18%). Some of the measured barriers count from H₂ dissolved in the oxide, which could move that first error by 0.1 eV (6%) either way. Those are all in Si, SiGe, SiC or SiO₂, and no other material's, passivant's or step's energy was checked."}, {"for": ["H₂"], "about": "Plane-wave PAW DFT, with waves that fade out about a cutoff of 510 eV and end at 561, the one k-point (¼, ¼, ¼) and 0.01 eV of Gaussian smearing. A learned potential proposed each route, and r²SCAN and HSE06 each relaxed its ends and its elastic band, unless a member's note says otherwise. The other hybrids are single points on HSE06's path, and the other functionals on r²SCAN's. Each member has its own lowest route, so the partner atoms can differ, as well as what the series changes. A route has a start and an end. Each is this route's own local minimum, with the reactants or the products side by side, and their lowest form can lie well under it. A site alone was relaxed once from the clean stack's structure, with no search for lower forms. Against 10 measured activation energies of H₂'s reaction with dangling bonds and of the H's loss, with zero-point terms, HSE06 was 0.35 eV off on average (16% of their size). That missed our marks, but beat predicting no change between like cases. The others' mean misses were: HISS 0.36 eV (17%), r²SCAN 0.39 eV (18%). At the Si and Ge of a channel, its barriers counted from H₂ in the gas were on average 0.33 eV too low (21%), and its energies to free an H atom 0.48 eV too high (18%). Some of the measured barriers count from H₂ dissolved in the oxide, which could move that first error by 0.1 eV (6%) either way. Those are all in Si, SiGe, SiC or SiO₂, and no other material's, passivant's or step's energy was checked."}], "members": [{"member": "H that leaves", "note": "The step is H in the O vacancy → the vacancy + H on a nearby anion, in a cell of charge +1. In r²SCAN another route's end, with the products placed otherwise, lies 0.20 eV under this one's, so the barrier from there is that much higher. The two paths differ in whether Zn45–O63 changes, so some of the functionals' spread may come from that.", "HSE06": 0.5, "HISS": 0.54, "r²SCAN": 0.61}, {"member": "H₂", "note": "The step is the O vacancy + H₂ → 2 H on its cations. In HSE06 and r²SCAN the program warned that an end may lie above its minimum, which would make the barrier from it too low. In HSE06 the path passes a well of at least 0.78 eV, so it is more than one step, and only one of its tops was climbed. In HSE06 the path dips at least 0.77 eV under its start on that side of the top, so the barrier from that dip is higher. In r²SCAN the path passes a well of at least 0.40 eV, so it is more than one step, and only one of its tops was climbed. In r²SCAN the path dips at least 0.38 eV under its start on that side of the top, so the barrier from that dip is higher. The two paths differ in whether Ga14–H247 changes, so some of the functionals' spread may come from that.", "HSE06": 1.41, "HISS": 1.56, "r²SCAN": 1.37, "r²SCAN+rVV10": 1.37, "RPBE": 1.21}, {"member": "a proton that strips its H", "note": "The step is H in the O vacancy + H on a nearby anion → the vacancy + H₂, in a cell of charge +2. In r²SCAN another route's start, with the reactants placed otherwise, lies 0.10 eV under this one's, so the barrier from there is that much higher.", "HSE06": 0.18, "HISS": 0.25, "r²SCAN": 0.17}], "agreement": {"margin": 0.05, "all methods": {"on_each_member's_sign": {"agree": 3, "disagree": 0}, "on_each_pair's_order": {"agree": 3, "disagree": 0}}, "HISS against HSE06": {"on_each_member's_sign": {"agree": 3, "disagree": 0}, "on_each_pair's_order": {"agree": 3, "disagree": 0}, "mean_difference": 0.0867, "mean_absolute_difference_as_percent_of_the_mean_size": 12.4, "mean_absolute_difference_in_changes_between_members_as_percent_of_their_mean_size": 8.9}, "r²SCAN against HSE06": {"on_each_member's_sign": {"agree": 3, "disagree": 0}, "on_each_pair's_order": {"agree": 3, "disagree": 0}, "mean_difference": 0.02, "mean_absolute_difference_as_percent_of_the_mean_size": 7.7, "mean_absolute_difference_in_changes_between_members_as_percent_of_their_mean_size": 12.2}}}, {"quantity": "the reaction energy, in eV", "methods_and_checks": ["Plane-wave PAW DFT, with waves that fade out about a cutoff of 510 eV and end at 561, the one k-point (¼, ¼, ¼) and 0.01 eV of Gaussian smearing. A learned potential proposed each route, and r²SCAN and HSE06 each relaxed its ends and its elastic band, unless a member's note says otherwise. The other hybrids are single points on HSE06's path, and the other functionals on r²SCAN's. Each member has its own lowest route, so the partner atoms can differ, as well as what the series changes. A route has a start and an end. Each is this route's own local minimum, with the reactants or the products side by side, and their lowest form can lie well under it. Against 10 measured activation energies of H₂'s reaction with dangling bonds and of the H's loss, with zero-point terms, HSE06 was 0.35 eV off on average (16% of their size). That missed our marks, but beat predicting no change between like cases. The others' mean misses were: HISS 0.36 eV (17%), r²SCAN 0.39 eV (18%). At the Si and Ge of a channel, its barriers counted from H₂ in the gas were on average 0.33 eV too low (21%), and its energies to free an H atom 0.48 eV too high (18%). Some of the measured barriers count from H₂ dissolved in the oxide, which could move that first error by 0.1 eV (6%) either way. Those are all in Si, SiGe, SiC or SiO₂, and no other material's, passivant's or step's energy was checked."], "members": [{"member": "H that leaves", "note": "The step is H in the O vacancy → the vacancy + H on a nearby anion, in a cell of charge +1. In r²SCAN another route's end, with the products placed otherwise, lies 0.20 eV under this one's, so the barrier from there is that much higher. The two paths differ in whether Zn45–O63 changes, so some of the functionals' spread may come from that.", "HSE06": 0.48, "HISS": 0.61, "r²SCAN": 0.5}, {"member": "a proton that strips its H", "note": "The step is H in the O vacancy + H on a nearby anion → the vacancy + H₂, in a cell of charge +2. In r²SCAN another route's start, with the reactants placed otherwise, lies 0.10 eV under this one's, so the barrier from there is that much higher.", "HSE06": 0.18, "HISS": 0.17, "r²SCAN": 0.09}], "agreement": {"margin": 0.05, "all methods": {"on_each_member's_sign": {"agree": 2, "disagree": 0}, "on_each_pair's_order": {"agree": 1, "disagree": 0}}, "HISS against HSE06": {"on_each_member's_sign": {"agree": 2, "disagree": 0}, "on_each_pair's_order": {"agree": 1, "disagree": 0}, "mean_difference": 0.06, "mean_absolute_difference_as_percent_of_the_mean_size": 21.2, "mean_absolute_difference_in_changes_between_members_as_percent_of_their_mean_size": 46.7}, "r²SCAN against HSE06": {"on_each_member's_sign": {"agree": 2, "disagree": 0}, "on_each_pair's_order": {"agree": 1, "disagree": 0}, "mean_difference": -0.035, "mean_absolute_difference_as_percent_of_the_mean_size": 16.7, "mean_absolute_difference_in_changes_between_members_as_percent_of_their_mean_size": 36.7}}}]}